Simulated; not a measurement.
{"series": "Ions by the loss of NMe2 from M(NHMe)(NMe2)3, in the gas", "what_changes": "the central atom, M", "about": "These values are gathered from the members' own records, and the series may have further members that aren't given here. A pair of members is compared in the methods that have both. The methods disagree on it if two put it in opposite orders, each by more than any stated margin, and it's otherwise too close to tell if one is within that margin. Signs are counted likewise. A percentage is null where the mean size is within the margin. Agreement between methods doesn't show that they're right.", "quantities": [{"quantity": "the threshold at 0 K of dissociative attachment, with the electron on what is lost, in eV", "methods_and_checks": ["A threshold is the least energy that an electron has to bring for the parts at rest, with no barrier or resonance calculated, and a negative one means that the step gives out energy. Single points in PySCF, in a triple-zeta basis with diffuse functions (quadruple zeta for CCSD(T)), on ωB97X-D3(BJ) structures, with a shared spin–orbit shift and, unless the value is vertical, zero-point energy. A member may never have been made. Each ion has the lowest form that any start reached. Other isomers weren't searched for, and may lie lower. Thresholds of attachment aren't checked against measurements."], "members": [{"member": "e⁻ + Ti(NHMe)(NMe2)3 → Ti(NHMe)(NMe2)2 + NMe2⁻", "ωB97M-V": 2.75, "PBE0-D3(BJ)": 2.82, "r²SCAN-D4": 2.9, "B2GP-PLYP-D3(BJ)": 3.13}, {"member": "e⁻ + Zr(NHMe)(NMe2)3 → Zr(NHMe)(NMe2)2 + NMe2⁻", "ωB97M-V": 3.29, "PBE0-D3(BJ)": 3.2, "r²SCAN-D4": 3.07, "B2GP-PLYP-D3(BJ)": 3.37}, {"member": "e⁻ + Hf(NHMe)(NMe2)3 → Hf(NHMe)(NMe2)2 + NMe2⁻", "ωB97M-V": 3.65, "PBE0-D3(BJ)": 3.5, "r²SCAN-D4": 3.4, "B2GP-PLYP-D3(BJ)": 3.69}], "agreement": {"margin": 0.05, "all methods": {"on_each_member's_sign": {"agree": 3, "disagree": 0}, "on_each_pair's_order": {"agree": 3, "disagree": 0}}, "PBE0-D3(BJ) against ωB97M-V": {"on_each_member's_sign": {"agree": 3, "disagree": 0}, "on_each_pair's_order": {"agree": 3, "disagree": 0}, "mean_difference": -0.0567, "mean_absolute_difference_as_percent_of_the_mean_size": 3.2, "mean_absolute_difference_in_changes_between_members_as_percent_of_their_mean_size": 24.4}, "r²SCAN-D4 against ωB97M-V": {"on_each_member's_sign": {"agree": 3, "disagree": 0}, "on_each_pair's_order": {"agree": 3, "disagree": 0}, "mean_difference": -0.107, "mean_absolute_difference_as_percent_of_the_mean_size": 6.4, "mean_absolute_difference_in_changes_between_members_as_percent_of_their_mean_size": 44.4}, "B2GP-PLYP-D3(BJ) against ωB97M-V": {"on_each_member's_sign": {"agree": 3, "disagree": 0}, "on_each_pair's_order": {"agree": 3, "disagree": 0}, "mean_difference": 0.167, "mean_absolute_difference_as_percent_of_the_mean_size": 5.2, "mean_absolute_difference_in_changes_between_members_as_percent_of_their_mean_size": 37.8}}}, {"quantity": "the threshold at 0 K of dissociative ionisation, in eV", "methods_and_checks": ["A threshold is the least energy that an electron has to bring for the parts at rest, with no barrier or resonance calculated, and a negative one means that the step gives out energy. Single points in PySCF, in a triple-zeta basis with diffuse functions (quadruple zeta for CCSD(T)), on ωB97X-D3(BJ) structures, with a shared spin–orbit shift and, unless the value is vertical, zero-point energy. A member may never have been made. Each ion has the lowest form that any start reached. Other isomers weren't searched for, and may lie lower. The check that follows covers only the members that are marked as within it. On 16 measured thresholds of dissociative ionisation (of halomethanes, three hydrides and three carbonyls), ωB97M-V is off by a mean of 0.25 eV (2.1%), which passes the limit of 3% that was set beforehand, as do its trends."], "members": [{"member": "e⁻ + Ti(NHMe)(NMe2)3 → Ti(NHMe)(NMe2)2⁺ + NMe2 + 2 e⁻", "ωB97M-V": 9.05, "PBE0-D3(BJ)": 8.9, "r²SCAN-D4": 8.8, "B2GP-PLYP-D3(BJ)": 9.0}, {"member": "e⁻ + Zr(NHMe)(NMe2)3 → Zr(NHMe)(NMe2)2⁺ + NMe2 + 2 e⁻", "ωB97M-V": 8.99, "PBE0-D3(BJ)": 8.82, "r²SCAN-D4": 8.7, "B2GP-PLYP-D3(BJ)": 8.99}, {"member": "e⁻ + Hf(NHMe)(NMe2)3 → Hf(NHMe)(NMe2)2⁺ + NMe2 + 2 e⁻", "ωB97M-V": 9.42, "PBE0-D3(BJ)": 9.23, "r²SCAN-D4": 9.14, "B2GP-PLYP-D3(BJ)": 9.41}], "agreement": {"margin": 0.05, "all methods": {"on_each_member's_sign": {"agree": 3, "disagree": 0}, "on_each_pair's_order": {"agree": 2, "disagree": 0, "too_close_to_tell": 1}}, "PBE0-D3(BJ) against ωB97M-V": {"on_each_member's_sign": {"agree": 3, "disagree": 0}, "on_each_pair's_order": {"agree": 3, "disagree": 0}, "mean_difference": -0.17, "mean_absolute_difference_as_percent_of_the_mean_size": 1.9, "mean_absolute_difference_in_changes_between_members_as_percent_of_their_mean_size": 9.3}, "r²SCAN-D4 against ωB97M-V": {"on_each_member's_sign": {"agree": 3, "disagree": 0}, "on_each_pair's_order": {"agree": 3, "disagree": 0}, "mean_difference": -0.273, "mean_absolute_difference_as_percent_of_the_mean_size": 3.0, "mean_absolute_difference_in_changes_between_members_as_percent_of_their_mean_size": 9.3}, "B2GP-PLYP-D3(BJ) against ωB97M-V": {"on_each_member's_sign": {"agree": 3, "disagree": 0}, "on_each_pair's_order": {"agree": 2, "disagree": 0, "too_close_to_tell": 1}, "mean_difference": -0.02, "mean_absolute_difference_as_percent_of_the_mean_size": 0.2, "mean_absolute_difference_in_changes_between_members_as_percent_of_their_mean_size": 11.6}}}, {"quantity": "the threshold at 0 K of dissociative attachment, with the electron on what remains, in eV", "methods_and_checks": ["A threshold is the least energy that an electron has to bring for the parts at rest, with no barrier or resonance calculated, and a negative one means that the step gives out energy. Single points in PySCF, in a triple-zeta basis with diffuse functions (quadruple zeta for CCSD(T)), on ωB97X-D3(BJ) structures, with a shared spin–orbit shift and, unless the value is vertical, zero-point energy. A member may never have been made. Each ion has the lowest form that any start reached. Other isomers weren't searched for, and may lie lower. Thresholds of attachment aren't checked against measurements."], "members": [{"member": "e⁻ + Ti(NHMe)(NMe2)3 → Ti(NHMe)(NMe2)2⁻ + NMe2", "note": "The singlet of Ti(NHMe)(NMe2)2⁻ lies too close to its triplet to be sure of its spin.", "ωB97M-V": 3.26, "PBE0-D3(BJ)": 3.22, "r²SCAN-D4": 3.36, "B2GP-PLYP-D3(BJ)": 3.69}, {"member": "e⁻ + Zr(NHMe)(NMe2)3 → Zr(NHMe)(NMe2)2⁻ (rearranged) + NMe2", "note": "Zr(NHMe)(NMe2)2⁻ has 1 new Zr–H contact at a bonding distance (2.36 Å). So this value isn't comparable with an intact ion's.", "ωB97M-V": 3.66, "PBE0-D3(BJ)": 3.55, "r²SCAN-D4": 3.44, "B2GP-PLYP-D3(BJ)": 3.67}, {"member": "e⁻ + Hf(NHMe)(NMe2)3 → Hf(NHMe)(NMe2)2⁻ + NMe2", "ωB97M-V": 3.95, "PBE0-D3(BJ)": 3.8, "r²SCAN-D4": 3.74, "B2GP-PLYP-D3(BJ)": 3.95}], "agreement": {"margin": 0.05, "all methods": {"on_each_member's_sign": {"agree": 3, "disagree": 0}, "on_each_pair's_order": {"agree": 2, "disagree": 0, "too_close_to_tell": 1}}, "PBE0-D3(BJ) against ωB97M-V": {"on_each_member's_sign": {"agree": 3, "disagree": 0}, "on_each_pair's_order": {"agree": 3, "disagree": 0}, "mean_difference": -0.1, "mean_absolute_difference_as_percent_of_the_mean_size": 2.8, "mean_absolute_difference_in_changes_between_members_as_percent_of_their_mean_size": 15.9}, "r²SCAN-D4 against ωB97M-V": {"on_each_member's_sign": {"agree": 3, "disagree": 0}, "on_each_pair's_order": {"agree": 3, "disagree": 0}, "mean_difference": -0.11, "mean_absolute_difference_as_percent_of_the_mean_size": 4.9, "mean_absolute_difference_in_changes_between_members_as_percent_of_their_mean_size": 46.4}, "B2GP-PLYP-D3(BJ) against ωB97M-V": {"on_each_member's_sign": {"agree": 3, "disagree": 0}, "on_each_pair's_order": {"agree": 2, "disagree": 0, "too_close_to_tell": 1}, "mean_difference": 0.147, "mean_absolute_difference_as_percent_of_the_mean_size": 4.0, "mean_absolute_difference_in_changes_between_members_as_percent_of_their_mean_size": 62.3}}}]}